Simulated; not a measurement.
{"material": "monolayer ZrSe₂ on Bi(0001)", "family": "contacts to monolayer semiconductors", "design": {"channel": "ZrSe2", "contact": "Bi", "face": null}, "system": "monolayer ZrSe₂ on Bi(0001)", "channel": "ZrSe₂", "contact": "Bi", "contact_structure": "arsenic type", "contact_face": "(0001)", "method": "One unstrained sheet on a slab of the contact, relaxed in r²SCAN+rVV10 by our DFT code, with 0.1 eV of Gaussian smearing, from a structure that the learned potential PET-MAD had chosen and relaxed. The free sheet's HSE06 band edges, with spin–orbit shifts from r²SCAN in VASP, are placed by the electrostatic potential at the sheet's innermost atoms. The values are the cells' weighted mean.", "check_against_measurements": {"summary": "Against published spectra of 18 monolayers on clean conductors (such as those of Bruix et al.), hole barriers were 0.20 eV off (root mean square, and 0.64 at worst), and the change from one channel to another 0.13 eV off, while three monolayer transistors' electron barriers (Xing et al. and Liu et al.) were 0.16 to 0.63 eV under the calculated ones. The change from one contact to another is much less sure: in those spectra it was 0.23 eV off, no better than predicting no change (0.20), and in devices, mostly of thicker flakes that were calculated as one sheet, it was 0.34 eV off against 0.42, a gain that rests on one laboratory's series, with only 5 of 14 large calculated changes measured at half their size or more. One more measured contact gave no result, as its relaxation didn't settle. A later comparison, with one spectrum each of MoSSe, WSSe, PtTe₂, phosphorene, arsenene and PbI₂ (such as that of Sakano et al.), was worse: their hole barriers were 0.38 eV off (0.73 for phosphorene), and a change of channel 0.41 eV, against 0.73 for predicting none. Beyond those, only the dichalcogenides of Mo and W, PtSe₂, InSe and GaSe were compared. The other properties, the metallic compounds and most of the other contacts weren't.", "properties": {"electron barrier": {"bar": "missed, with an error of 0.23 eV in a change of contact in spectra, against 0.20 for predicting no change, though it met the bar in devices and, over all the spectra, for a change of channel", "least_change_taken_as_resolved": "0.45 eV"}, "hole barrier": {"bar": "missed, with an error of 0.23 eV in a change of contact in spectra, against 0.20 for predicting no change, though it met the bar in devices and, over all the spectra, for a change of channel", "least_change_taken_as_resolved": "0.45 eV"}}, "failed": {"a barrier's change between two contacts, against spectra": "an error in a change of 0.23 eV, against a bar of 0.40 and 0.20 for predicting no change, though it beat that against devices"}}, "limits": "This is an ideal, clean and static contact to an undoped sheet, unlike a metal that is evaporated straight onto one. The free sheet's edges are moved rigidly, which leaves out the contact's screening of the gap and the mixing of their states. Barriers read from transistors can be far lower. Only pure Fe, Co and Ni have spin, and no charge density wave is looked for, though a contact's free top layer can relax into one. The sheet can shift one thin slab's work function by up to about 0.3 eV.", "definitions": "The electron barrier is the sheet's conduction edge less the Fermi level, and the hole barrier the Fermi level less its valence edge. The spacing is between the two facing planes of atoms. The work of separation parts the two without letting either relax.", "free_sheet": {"structure": "1T", "lattice_A": [3.792, 3.792], "ionisation_energy_eV": 6.015, "electron_affinity_eV": 4.972}, "values": {"electron_barrier_eV": 0.201, "hole_barrier_eV": 0.842, "work_function_of_slab_underside_eV": 4.221, "vacuum_level_change_on_adding_sheet_eV": 0.876, "rigid_work_of_separation_J_per_m2": 0.329, "spacing_between_outer_planes_A": 3.116}, "cells": [{"contact_thickness": "6 planes", "contact_strains": [0.0084, 0.0084], "area_A2": 161.91, "weight": 0.5, "values": {"electron_barrier_eV": 0.2, "hole_barrier_eV": 0.842, "work_function_of_slab_underside_eV": 4.221, "vacuum_level_change_on_adding_sheet_eV": 0.877, "rigid_work_of_separation_J_per_m2": 0.323, "spacing_between_outer_planes_A": 3.126}, "largest_force_eV_per_A": 0.03, "structure_from_learned_potential": {"cell_A": [[-3.792, 13.137, 0.0], [-9.481, -9.853, 0.0], [0.0, 0.0, 30.146]], "symbols": ["Zr", "Se", "Se", "Zr", "Se", "Se", "Zr", "Se", "Se", "Zr", "Se", "Se", "Zr", "Se", "Se", "Zr", "Se", "Se", "Zr", "Se", "Se", "Zr", "Se", "Se", "Zr", "Se", "Se", "Zr", "Se", "Se", "Zr", "Se", "Se", "Zr", "Se", "Se", "Zr", "Se", "Se", "Bi", "Bi", "Bi", "Bi", "Bi", "Bi", "Bi", "Bi", "Bi", "Bi", "Bi", "Bi", "Bi", "Bi", "Bi", "Bi", "Bi", "Bi", "Bi", "Bi", "Bi", "Bi", "Bi", "Bi", "Bi", "Bi", "Bi", "Bi", "Bi", "Bi", "Bi", "Bi", "Bi", "Bi", "Bi", "Bi", "Bi", "Bi", "Bi", "Bi", "Bi", "Bi", "Bi", "Bi", "Bi", "Bi", "Bi", "Bi", "Bi", "Bi", "Bi", "Bi", "Bi", "Bi"], "positions_A": [[-12.028, 1.199, 21.609], [-12.02, 3.428, 23.093], [-10.157, 2.264, 19.971], [-13.926, 4.481, 21.515], [-13.894, 6.674, 23.067], [-12.031, 5.57, 19.901], [-15.807, 7.759, 21.539], [-15.799, 9.93, 23.137], [-13.921, 8.902, 19.962], [-10.13, 4.48, 21.497], [-10.126, 6.672, 23.046], [-8.217, 5.563, 19.905], [-12.016, 7.766, 21.489], [-11.982, 9.938, 23.084], [-10.112, 8.868, 19.9], [-13.906, 11.054, 21.599], [-13.893, 13.256, 23.138], [-12.048, 12.155, 19.97], [-8.227, 7.755, 21.5], [-8.241, 9.938, 23.074], [-6.289, 8.844, 19.979], [-10.117, 11.052, 21.508], [-10.106, 13.239, 23.07], [-8.213, 12.129, 19.922], [-12.018, 14.338, 21.542], [-12.026, 16.541, 23.07], [-10.133, 15.426, 19.918], [-4.434, 7.753, 21.609], [-4.456, 9.961, 23.146], [-2.541, 8.861, 20.05], [-6.339, 11.044, 21.554], [-6.338, 13.256, 23.076], [-4.43, 12.108, 19.984], [-8.228, 14.33, 21.497], [-8.23, 16.512, 23.07], [-6.322, 15.437, 19.919], [-10.121, 17.606, 21.513], [-10.154, 19.784, 23.093], [-8.201, 18.736, 19.975], [-2.534, 8.766, 16.778], [-5.711, 5.502, 16.83], [-1.291, 4.353, 16.837], [-8.809, 2.203, 16.832], [-4.43, 1.113, 16.829], [0.017, 0.022, 16.828], [-7.592, -2.193, 16.838], [-6.973, 9.911, 16.827], [-10.114, 6.59, 16.868], [-10.705, 4.036, 15.274], [-4.441, 10.62, 15.245], [-9.457, -0.352, 15.252], [-7.611, 7.35, 15.27], [-3.179, 6.181, 15.251], [-8.242, -4.762, 15.276], [-6.299, 2.946, 15.242], [-1.904, 1.807, 15.245], [-5.092, -1.422, 15.246], [-11.377, 1.46, 12.741], [-5.056, 8.028, 12.741], [-10.113, -2.919, 12.741], [-8.217, 4.744, 12.741], [-3.792, 3.649, 12.741], [-8.849, -7.298, 12.741], [-6.953, 0.365, 12.741], [-2.528, -0.73, 12.741], [-5.688, -4.014, 12.741], [-6.32, -6.568, 11.16], [-9.481, -9.853, 11.16], [-8.849, 2.19, 11.16], [-3.16, -3.284, 11.16], [-2.528, 8.758, 11.16], [-7.585, -2.19, 11.16], [-5.688, 5.474, 11.16], [-1.264, 4.379, 11.16], [-4.424, 1.095, 11.16], [-10.745, 4.014, 8.592], [-4.424, 10.582, 8.592], [-9.481, -0.365, 8.592], [-7.585, 7.298, 8.592], [-3.16, 6.204, 8.592], [-8.217, -4.744, 8.592], [-6.32, 2.919, 8.592], [-1.896, 1.825, 8.592], [-5.056, -1.46, 8.592], [-5.688, -4.014, 7.0], [-8.849, -7.298, 7.0], [-8.217, 4.744, 7.0], [-2.528, -0.73, 7.0], [-11.377, 1.46, 7.0], [-6.953, 0.365, 7.0], [-5.056, 8.028, 7.0], [-10.113, -2.919, 7.0], [-3.792, 3.649, 7.0]]}, "structure_after_dft": {"cell_A": [[-3.792, 13.137, 0.0], [-9.481, -9.853, 0.0], [0.0, 0.0, 30.146]], "symbols": ["Zr", "Se", "Se", "Zr", "Se", "Se", "Zr", "Se", "Se", "Zr", "Se", "Se", "Zr", "Se", "Se", "Zr", "Se", "Se", "Zr", "Se", "Se", "Zr", "Se", "Se", "Zr", "Se", "Se", "Zr", "Se", "Se", "Zr", "Se", "Se", "Zr", "Se", "Se", "Zr", "Se", "Se", "Bi", "Bi", "Bi", "Bi", "Bi", "Bi", "Bi", "Bi", "Bi", "Bi", "Bi", "Bi", "Bi", "Bi", "Bi", "Bi", "Bi", "Bi", "Bi", "Bi", "Bi", "Bi", "Bi", "Bi", "Bi", "Bi", "Bi", "Bi", "Bi", "Bi", "Bi", "Bi", "Bi", "Bi", "Bi", "Bi", "Bi", "Bi", "Bi", "Bi", "Bi", "Bi", "Bi", "Bi", "Bi", "Bi", "Bi", "Bi", "Bi", "Bi", "Bi", "Bi", "Bi", "Bi"], "positions_A": [[-12.028, 1.202, 21.604], [-12.018, 3.433, 23.083], [-10.162, 2.266, 19.951], [-13.919, 4.485, 21.496], [-13.888, 6.669, 23.054], [-12.029, 5.572, 19.871], [-15.798, 7.763, 21.529], [-15.794, 9.926, 23.136], [-13.918, 8.907, 19.943], [-10.129, 4.486, 21.473], [-10.125, 6.671, 23.033], [-8.218, 5.568, 19.876], [-12.009, 7.77, 21.465], [-11.978, 9.934, 23.074], [-10.112, 8.865, 19.87], [-13.903, 11.058, 21.593], [-13.89, 13.26, 23.134], [-12.052, 12.156, 19.952], [-8.225, 7.755, 21.477], [-8.246, 9.936, 23.06], [-6.285, 8.84, 19.962], [-10.116, 11.051, 21.488], [-10.104, 13.24, 23.048], [-8.211, 12.121, 19.898], [-12.019, 14.344, 21.528], [-12.025, 16.544, 23.056], [-10.14, 15.431, 19.895], [-4.429, 7.753, 21.608], [-4.459, 9.961, 23.145], [-2.541, 8.863, 20.046], [-6.337, 11.041, 21.542], [-6.341, 13.256, 23.056], [-4.427, 12.105, 19.969], [-8.225, 14.333, 21.471], [-8.229, 16.506, 23.051], [-6.316, 15.444, 19.896], [-10.12, 17.611, 21.495], [-10.159, 19.781, 23.085], [-8.196, 18.742, 19.963], [-2.519, 8.759, 16.754], [-5.718, 5.493, 16.801], [-1.281, 4.335, 16.809], [-8.787, 2.199, 16.803], [-4.421, 1.106, 16.806], [0.04, 0.034, 16.802], [-7.578, -2.216, 16.806], [-6.978, 9.912, 16.802], [-10.105, 6.585, 16.852], [-10.685, 4.036, 15.222], [-4.43, 10.622, 15.213], [-9.44, -0.357, 15.205], [-7.606, 7.348, 15.221], [-3.171, 6.173, 15.21], [-8.23, -4.776, 15.221], [-6.282, 2.939, 15.18], [-1.896, 1.798, 15.185], [-5.084, -1.424, 15.185], [-11.377, 1.46, 12.734], [-5.056, 8.028, 12.734], [-10.113, -2.919, 12.734], [-8.217, 4.744, 12.734], [-3.792, 3.649, 12.734], [-8.849, -7.298, 12.734], [-6.953, 0.365, 12.734], [-2.528, -0.73, 12.734], [-5.688, -4.014, 12.734], [-6.32, -6.568, 11.15], [-9.481, -9.853, 11.15], [-8.849, 2.19, 11.15], [-3.16, -3.284, 11.15], [-2.528, 8.758, 11.15], [-7.585, -2.19, 11.15], [-5.688, 5.474, 11.15], [-1.264, 4.379, 11.15], [-4.424, 1.095, 11.15], [-10.745, 4.014, 8.683], [-4.424, 10.582, 8.683], [-9.481, -0.365, 8.683], [-7.585, 7.298, 8.683], [-3.16, 6.204, 8.683], [-8.217, -4.744, 8.683], [-6.32, 2.919, 8.683], [-1.896, 1.825, 8.683], [-5.056, -1.46, 8.683], [-5.688, -4.014, 7.084], [-8.849, -7.298, 7.084], [-8.217, 4.744, 7.084], [-2.528, -0.73, 7.084], [-11.377, 1.46, 7.084], [-6.953, 0.365, 7.084], [-5.056, 8.028, 7.084], [-10.113, -2.919, 7.084], [-3.792, 3.649, 7.084]]}}, {"contact_thickness": "8 planes", "contact_strains": [0.0084, 0.0084], "area_A2": 161.91, "weight": 0.5, "values": {"electron_barrier_eV": 0.201, "hole_barrier_eV": 0.841, "work_function_of_slab_underside_eV": 4.222, "vacuum_level_change_on_adding_sheet_eV": 0.875, "rigid_work_of_separation_J_per_m2": 0.335, "spacing_between_outer_planes_A": 3.106}, "largest_force_eV_per_A": 0.014, "structure_from_learned_potential": {"cell_A": [[-3.792, 13.137, 0.0], [-9.481, -9.853, 0.0], [0.0, 0.0, 34.227]], "symbols": ["Zr", "Se", "Se", "Zr", "Se", "Se", "Zr", "Se", "Se", "Zr", "Se", "Se", "Zr", "Se", "Se", "Zr", "Se", "Se", "Zr", "Se", "Se", "Zr", "Se", "Se", "Zr", "Se", "Se", "Zr", "Se", "Se", "Zr", "Se", "Se", "Zr", "Se", "Se", "Zr", "Se", "Se", "Bi", "Bi", "Bi", "Bi", "Bi", "Bi", "Bi", "Bi", "Bi", "Bi", "Bi", "Bi", "Bi", "Bi", "Bi", "Bi", "Bi", "Bi", "Bi", "Bi", "Bi", "Bi", "Bi", "Bi", "Bi", "Bi", "Bi", "Bi", "Bi", "Bi", "Bi", "Bi", "Bi", "Bi", "Bi", "Bi", "Bi", "Bi", "Bi", "Bi", "Bi", "Bi", "Bi", "Bi", "Bi", "Bi", "Bi", "Bi", "Bi", "Bi", "Bi", "Bi", "Bi", "Bi", "Bi", "Bi", "Bi", "Bi", "Bi", "Bi", "Bi", "Bi", "Bi", "Bi", "Bi", "Bi", "Bi", "Bi", "Bi", "Bi", "Bi", "Bi"], "positions_A": [[-12.022, 1.13, 25.694], [-12.015, 3.358, 27.179], [-10.149, 2.195, 24.06], [-13.92, 4.412, 25.602], [-13.889, 6.601, 27.16], [-12.024, 5.503, 23.991], [-15.802, 7.685, 25.63], [-15.797, 9.858, 27.225], [-13.913, 8.828, 24.058], [-10.124, 4.411, 25.585], [-10.117, 6.6, 27.139], [-8.213, 5.493, 23.991], [-12.01, 7.694, 25.584], [-11.974, 9.866, 27.178], [-10.11, 8.799, 23.99], [-13.899, 10.979, 25.693], [-13.887, 13.186, 27.225], [-12.042, 12.083, 24.063], [-8.224, 7.686, 25.585], [-8.231, 9.868, 27.161], [-6.286, 8.772, 24.062], [-10.11, 10.981, 25.599], [-10.1, 13.168, 27.161], [-8.212, 12.062, 24.008], [-12.01, 14.267, 25.631], [-12.022, 16.469, 27.16], [-10.127, 15.356, 24.007], [-4.431, 7.681, 25.695], [-4.452, 9.892, 27.227], [-2.532, 8.787, 24.143], [-6.334, 10.975, 25.634], [-6.331, 13.184, 27.163], [-4.423, 12.041, 24.068], [-8.222, 14.26, 25.589], [-8.228, 16.44, 27.162], [-6.318, 15.366, 24.007], [-10.118, 17.534, 25.601], [-10.152, 19.713, 27.179], [-8.196, 18.661, 24.066], [-2.531, 8.768, 20.865], [-5.71, 5.489, 20.924], [-1.286, 4.35, 20.922], [-8.809, 2.201, 20.921], [-4.43, 1.103, 20.925], [0.01, 0.021, 20.921], [-7.582, -2.201, 20.924], [-6.979, 9.898, 20.919], [-10.118, 6.578, 20.952], [-10.713, 4.024, 19.356], [-4.449, 10.619, 19.336], [-9.448, -0.355, 19.339], [-7.61, 7.335, 19.356], [-3.18, 6.179, 19.34], [-8.238, -4.767, 19.355], [-6.294, 2.936, 19.33], [-1.91, 1.803, 19.331], [-5.085, -1.428, 19.328], [-11.377, 1.46, 16.833], [-5.056, 8.028, 16.833], [-10.113, -2.919, 16.833], [-8.217, 4.744, 16.833], [-3.792, 3.649, 16.833], [-8.849, -7.298, 16.833], [-6.953, 0.365, 16.833], [-2.528, -0.73, 16.833], [-5.688, -4.014, 16.833], [-6.32, -6.568, 15.249], [-9.481, -9.853, 15.249], [-8.849, 2.19, 15.249], [-3.16, -3.284, 15.249], [-2.528, 8.758, 15.249], [-7.585, -2.19, 15.249], [-5.688, 5.474, 15.249], [-1.264, 4.379, 15.249], [-4.424, 1.095, 15.249], [-10.745, 4.014, 12.737], [-4.424, 10.582, 12.737], [-9.481, -0.365, 12.737], [-7.585, 7.298, 12.737], [-3.16, 6.204, 12.737], [-8.217, -4.744, 12.737], [-6.32, 2.919, 12.737], [-1.896, 1.825, 12.737], [-5.056, -1.46, 12.737], [-5.688, -4.014, 11.157], [-8.849, -7.298, 11.157], [-8.217, 4.744, 11.157], [-2.528, -0.73, 11.157], [-11.377, 1.46, 11.157], [-6.953, 0.365, 11.157], [-5.056, 8.028, 11.157], [-10.113, -2.919, 11.157], [-3.792, 3.649, 11.157], [-6.32, -6.568, 8.594], [-9.481, -9.853, 8.594], [-8.849, 2.19, 8.594], [-3.16, -3.284, 8.594], [-2.528, 8.758, 8.594], [-7.585, -2.19, 8.594], [-5.688, 5.474, 8.594], [-1.264, 4.379, 8.594], [-4.424, 1.095, 8.594], [-5.056, -1.46, 7.0], [-8.217, -4.744, 7.0], [-7.585, 7.298, 7.0], [-1.896, 1.825, 7.0], [-10.745, 4.014, 7.0], [-6.32, 2.919, 7.0], [-4.424, 10.582, 7.0], [-9.481, -0.365, 7.0], [-3.16, 6.204, 7.0]]}, "structure_after_dft": {"cell_A": [[-3.792, 13.137, 0.0], [-9.481, -9.853, 0.0], [0.0, 0.0, 34.227]], "symbols": ["Zr", "Se", "Se", "Zr", "Se", "Se", "Zr", "Se", "Se", "Zr", "Se", "Se", "Zr", "Se", "Se", "Zr", "Se", "Se", "Zr", "Se", "Se", "Zr", "Se", "Se", "Zr", "Se", "Se", "Zr", "Se", "Se", "Zr", "Se", "Se", "Zr", "Se", "Se", "Zr", "Se", "Se", "Bi", "Bi", "Bi", "Bi", "Bi", "Bi", "Bi", "Bi", "Bi", "Bi", "Bi", "Bi", "Bi", "Bi", "Bi", "Bi", "Bi", "Bi", "Bi", "Bi", "Bi", "Bi", "Bi", "Bi", "Bi", "Bi", "Bi", "Bi", "Bi", "Bi", "Bi", "Bi", "Bi", "Bi", "Bi", "Bi", "Bi", "Bi", "Bi", "Bi", "Bi", "Bi", "Bi", "Bi", "Bi", "Bi", "Bi", "Bi", "Bi", "Bi", "Bi", "Bi", "Bi", "Bi", "Bi", "Bi", "Bi", "Bi", "Bi", "Bi", "Bi", "Bi", "Bi", "Bi", "Bi", "Bi", "Bi", "Bi", "Bi", "Bi", "Bi", "Bi"], "positions_A": [[-12.023, 1.13, 25.634], [-12.013, 3.364, 27.106], [-10.158, 2.191, 23.978], [-13.914, 4.413, 25.516], [-13.881, 6.595, 27.078], [-12.023, 5.502, 23.892], [-15.792, 7.69, 25.556], [-15.792, 9.852, 27.166], [-13.912, 8.84, 23.975], [-10.123, 4.414, 25.493], [-10.116, 6.599, 27.053], [-8.212, 5.495, 23.894], [-12.003, 7.698, 25.49], [-11.968, 9.86, 27.102], [-10.109, 8.797, 23.892], [-13.897, 10.986, 25.63], [-13.884, 13.191, 27.166], [-12.051, 12.085, 23.984], [-8.219, 7.684, 25.495], [-8.238, 9.862, 27.08], [-6.276, 8.767, 23.981], [-10.109, 10.981, 25.513], [-10.096, 13.169, 27.073], [-8.207, 12.051, 23.919], [-12.013, 14.274, 25.556], [-12.02, 16.476, 27.078], [-10.137, 15.358, 23.918], [-4.424, 7.681, 25.635], [-4.458, 9.89, 27.17], [-2.531, 8.79, 24.08], [-6.332, 10.97, 25.561], [-6.335, 13.184, 27.076], [-4.418, 12.031, 23.99], [-8.219, 14.262, 25.493], [-8.226, 16.434, 27.074], [-6.311, 15.375, 23.918], [-10.114, 17.54, 25.516], [-10.156, 19.709, 27.106], [-8.188, 18.671, 23.988], [-2.528, 8.753, 20.8], [-5.724, 5.485, 20.845], [-1.29, 4.325, 20.851], [-8.791, 2.19, 20.849], [-4.425, 1.094, 20.852], [0.032, 0.023, 20.846], [-7.582, -2.228, 20.848], [-6.985, 9.902, 20.849], [-10.112, 6.57, 20.901], [-10.692, 4.023, 19.268], [-4.441, 10.613, 19.255], [-9.446, -0.367, 19.252], [-7.616, 7.338, 19.267], [-3.178, 6.168, 19.251], [-8.236, -4.792, 19.268], [-6.286, 2.929, 19.225], [-1.904, 1.786, 19.228], [-5.088, -1.434, 19.228], [-11.377, 1.46, 16.814], [-5.056, 8.028, 16.814], [-10.113, -2.919, 16.814], [-8.217, 4.744, 16.814], [-3.792, 3.649, 16.814], [-8.849, -7.298, 16.814], [-6.953, 0.365, 16.814], [-2.528, -0.73, 16.814], [-5.688, -4.014, 16.814], [-6.32, -6.568, 15.221], [-9.481, -9.853, 15.221], [-8.849, 2.19, 15.221], [-3.16, -3.284, 15.221], [-2.528, 8.758, 15.221], [-7.585, -2.19, 15.221], [-5.688, 5.474, 15.221], [-1.264, 4.379, 15.221], [-4.424, 1.095, 15.221], [-10.745, 4.014, 12.828], [-4.424, 10.582, 12.828], [-9.481, -0.365, 12.828], [-7.585, 7.298, 12.828], [-3.16, 6.204, 12.828], [-8.217, -4.744, 12.828], [-6.32, 2.919, 12.828], [-1.896, 1.825, 12.828], [-5.056, -1.46, 12.828], [-5.688, -4.014, 11.239], [-8.849, -7.298, 11.239], [-8.217, 4.744, 11.239], [-2.528, -0.73, 11.239], [-11.377, 1.46, 11.239], [-6.953, 0.365, 11.239], [-5.056, 8.028, 11.239], [-10.113, -2.919, 11.239], [-3.792, 3.649, 11.239], [-6.32, -6.568, 8.794], [-9.481, -9.853, 8.794], [-8.849, 2.19, 8.794], [-3.16, -3.284, 8.794], [-2.528, 8.758, 8.794], [-7.585, -2.19, 8.794], [-5.688, 5.474, 8.794], [-1.264, 4.379, 8.794], [-4.424, 1.095, 8.794], [-5.056, -1.46, 7.195], [-8.217, -4.744, 7.195], [-7.585, 7.298, 7.195], [-1.896, 1.825, 7.195], [-10.745, 4.014, 7.195], [-6.32, 2.919, 7.195], [-4.424, 10.582, 7.195], [-9.481, -0.365, 7.195], [-3.16, 6.204, 7.195]]}}], "notes_on_the_results": {"notes": ["in the slab's own method the sheet's conduction edge lies at +0.02 eV from the Fermi level, so with 0.1 eV of smearing electrons enter that band and hold the Fermi level there; the electron barrier uses HSE06's edge with its spin–orbit shift, which lies at +0.18 eV from that one"]}, "run_times": ["starting structure from the learned potential PET-MAD, 2 runs (93 to 111 atoms): 29 to 45 s each on 16 vCPUs (AMD EPYC).", "r²SCAN+rVV10 relaxation in our DFT code (93 atoms): 1,461 s on 16 vCPUs (Intel Xeon).", "r²SCAN+rVV10 single point in our DFT code, 2 runs (93 to 111 atoms): 233 to 276 s each on 60 vCPUs (AMD EPYC, Intel Xeon).", "r²SCAN+rVV10 single points on the whole and its two parts in our DFT code (93 atoms): 449 s on 16 vCPUs (AMD EPYC).", "r²SCAN+rVV10 relaxation in our DFT code (111 atoms): 2,494 s on 60 vCPUs (Intel Xeon).", "r²SCAN+rVV10 single points on the whole and its two parts in our DFT code (111 atoms): 381 s on 60 vCPUs (Intel Xeon)."]}